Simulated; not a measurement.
{"formula": "Au4SnSb", "space_group": "P1", "property": "Mössbauer parameters", "of": {"nucleus": "121Sb"}, "method": {"name": "r²SCAN", "program": "dft", "known_error": "In our tests its isomer shifts missed 16 measured ones by 0.5 mm/s on average, and its quadrupole couplings missed 83 measured ones of various elements, three of them Sb's, by 10% in the median."}, "notes": ["The parameters are for atoms at rest. Velocities are for the γ ray of 37.13 keV. The coupling is eQVzz, for the ground level's tabulated quadrupole moment Q of −543 mb (Stone, IAEA, INDC(NDS)-0833, 2021).", "The isomer shift is against InSb, from the density at the nucleus by a straight line that is fitted to the measured shifts of 16 sites. In our tests that line put InSb itself at +0.47 mm/s, and not at zero. How well it ranks similar crystals hasn't been tested.", "Spin–orbit coupling is left out, which can move the gradients at and beside Au, Sn and Sb. In our tests it moved some heavy elements' by next to nothing, and Bi's in Bi₂Se₃ by over half."], "values": {"sites": {"Sb": {"isomer_shift_mm_per_s": -1.97, "quadrupole_coupling_mm_per_s": 3.45, "Vzz_1e21_V_per_m2": -7.86, "asymmetry": 0.1, "Vzz_axis": "at 24° to its shortest bond (to Au)"}}}, "structure": {"cell": {"a": 4.187, "b": 4.838, "c": 7.67, "alpha": 77.93, "beta": 74.06, "gamma": 64.4}, "sites": [["Au", "1a", 0, 0, 0], ["Au", "1a", 0.0482, 0.2857, 0.6206], ["Au", "1a", 0.4138, 0.6889, 0.4888], ["Au", "1a", 0.6456, 0.5892, 0.1182], ["Sn", "1a", 0.2704, 0.2158, 0.2412], ["Sb", "1a", 0.6963, 0.8612, 0.7465]], "relaxed_in": "r²SCAN", "starting_structure": "a calculated one from the Alexandria database"}, "ground_state": {"method": "r²SCAN", "program": "dft", "energy_above_hull_meV_per_atom": 49, "magnetic_order": "none"}, "notes_on_the_results": {"notes": ["By Löwdin's projections, Sb's valence shell holds 1.84 s and 3.52 p electrons, of which the p orbital along the axis of Vzz holds 1.22 electrons, and the two across it 1.15 each on average. These counts move charge from anions to cations, so they compare only between sites with like neighbours, and to about 0.03 electron. In our tests an imbalance of under 0.2 electron followed the gradient poorly. In a few test crystals an s electron was worth about −19 mm/s of shift, and a p electron +1.", "The remaining notes are on the crystal's structure and ground state.", "The crystal's structure is within 0.1 Å of space group Cm."]}, "run_times": {"this_property": ["r²SCAN single point with electric field gradients, 2 runs (6 atoms): 35 s (1,470 k-points) and 1.8 min (3,240 k-points) on 16 vCPUs (AMD EPYC).", "r²SCAN single point (6 atoms, 720 k-points): 30 s on 16 vCPUs (AMD EPYC).", "Together these used 45 vCPU-minutes."]}}